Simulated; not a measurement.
{"formula": "Ba3Sc2O5Se", "space_group": "P4/mmm", "property": "electric field gradients and quadrupole couplings", "method": {"name": "r²SCAN", "program": "dft", "known_error": "In our tests on 74 crystals, 83 quadrupole couplings of various elements lay typically 10% from the measured ones, and within 25% four times in five, though small ones can be far off."}, "notes": ["The gradients are for atoms at rest. Vzz is the tensor's principal value of largest size. A coupling is the size of eQVzz/h, for the isotope's tabulated quadrupole moment Q (Stone, IAEA, INDC(NDS)-0833, 2021). A site's number counts its element's sites in the structure's order.", "The remaining notes are on the crystal's structure and ground state.", "The gap in r²SCAN is typically 20 to 30% too narrow, by our tests."], "structure": {"cell": {"a": 4.169, "c": 11.54}, "sites": [["Ba", "1a", 0, 0, 0], ["Ba", "2g", 0, 0, 0.3431], ["Sc", "2h", 0.5, 0.5, 0.1713], ["O", "1c", 0.5, 0.5, 0], ["O", "4i", 0, 0.5, 0.195], ["Se", "1d", 0.5, 0.5, 0.5]], "relaxed_in": "r²SCAN", "starting_structure": "a calculated one, made by putting other elements into a structure from the Materials Project or the Crystallography Open Database and relaxing it with the learned potential PET-OMat"}, "values": {"sites": {"Ba1": {"Vzz_1e21_V_per_m2": 0.017, "asymmetry": 0.0, "isotope": "137Ba", "quadrupole_coupling_size_MHz": 0.096, "highest_NQR_line_MHz": 0.048}, "Ba2": {"Vzz_1e21_V_per_m2": 2.07, "asymmetry": 0.0, "isotope": "137Ba", "quadrupole_coupling_size_MHz": 11.8, "highest_NQR_line_MHz": 5.9}, "Sc": {"Vzz_1e21_V_per_m2": 6.14, "asymmetry": 0.0, "Vzz_axis": "along c (towards a neighbouring O)", "isotope": "45Sc", "quadrupole_coupling_size_MHz": 32.7, "highest_NQR_line_MHz": 7.0}, "O1": {"Vzz_1e21_V_per_m2": -0.61, "asymmetry": 0.0, "isotope": "17O", "quadrupole_coupling_size_MHz": 0.378, "highest_NQR_line_MHz": 0.113}, "O2": {"Vzz_1e21_V_per_m2": 1.8, "asymmetry": 0.66, "isotope": "17O", "quadrupole_coupling_size_MHz": 1.11, "highest_NQR_line_MHz": 0.312}, "Se": {"Vzz_1e21_V_per_m2": 9.02, "asymmetry": 0.0}}}, "ground_state": {"method": "r²SCAN", "program": "dft", "energy_above_hull_meV_per_atom": 0, "magnetic_order": "none"}, "run_times": {"this_property": ["r²SCAN single point with electric field gradients (11 atoms, 196 k-points): 9 s on 4 vCPUs (AMD EPYC)."]}}